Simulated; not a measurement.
{"formula": "WN2", "space_group": "Fd-3m", "property": "point defect", "of": {"defect": "W on N's site"}, "method": {"name": "r²SCAN supercell at one k-point, searched from several starting structures in PBEsol, corrected for its size, and set against HSE06's band edges", "program": "VASP 6.6.1, with our DFT code for the band edges and the permittivity, and pydefect 0.10.1 for the correction"}, "notes": ["The band edges are HSE06's, by our DFT code, 1.4 eV apart. Aligned by the mean electrostatic potential, HSE06's valence-band top lies 0.37 eV below r²SCAN's, and its conduction-band bottom 0.14 eV above r²SCAN's, whose gap is 0.87 eV with the supercell's settings. These values leave out spin–orbit coupling, which narrows the ground state's gap by 0.05 eV. Unless it is said below, a deep level stays put while those edges move, so its depth changes by that edge's shift."], "caution": "Some of these results are doubtful; see the notes after them.", "values": {"stable_charges": null, "transition_levels": null, "formation_energy_with_fermi_level_at_valence_band_top_eV": null, "formation_energy_with_fermi_level_in_mid_gap_eV": null}, "structure": {"origin_choice": 2, "cell": {"a": 8.504}, "sites": [["W", "8a", 0.125, 0.125, 0.125], ["N", "16c", 0, 0, 0]], "relaxed_in": "r²SCAN", "starting_structure": "a calculated one from the Materials Project"}, "ground_state": {"method": "r²SCAN", "program": "our DFT code", "energy_above_hull_meV_per_atom": 166, "magnetic_order": "none"}, "notes_on_the_results": {"notes": ["Charges from +2 to −1 were calculated, in a supercell of 48 atoms whose images lie 12.0 Å apart. There, at one mean-value k-point, away from Γ, VASP relaxed 16 defect structures with PBEsol, and then, with r²SCAN, the best at each charge that the defect held. A relaxation stops, often at its first step in the second functional, once it is predicted to gain under 4 meV more in the first or 8 meV in the second, and that gain is counted. One that runs out of steps may have up to 50 meV left. The size correction (after Kumagai and Oba) uses a static permittivity of 24.", "The defect's levels aren't settled, since at a charge of +1 and −1 the whole cell rearranged. Started from the same rearrangement, the perfect supercell gains nothing that matters in PBEsol, so the rearrangement is the defect's own, and reaches too far for this cell.", "The study goes on without counting those runs of the defect, so none of the numbers below is settled. That leaves no calculated state at a charge of +1 and −1, though one there may be stable. It may lie far lower, so any formation energy below may be far too high, and any charge beyond those that were calculated is a guess. As the Fermi level rises through the gap, the defect's charge goes from +2 to +1, then 0. (+2/+1) isn't settled: at a charge of +1, a state that holds its electron may be missing. (+1/0) isn't settled: at a charge of +1, a state that holds its electron may be missing. It isn't known whether the defect can turn negative. At a charge of +2 the electron has a wide orbital made of the band's own states, so that electron's energy is counted from the conduction-band bottom, and moves with it from r²SCAN to HSE06.", "At a charge of +2, with one unpaired electron and 58% of the atoms' spin on one W, it has 3 N at 1.98 to 2.09 Å, where N had 2 W at 1.84 Å (of which 2 W are now 2.96 to 3.03 Å away), and lies 2.5 Å off the site, and 2 N atoms have moved 1.0 to 1.2 Å off their sites.", "Formation energy, not settled: 5.56 eV with the Fermi level in mid-gap (4.18 eV at the valence-band top and 6.90 eV or less at the conduction-band bottom), with chemical potentials, counted from the elements at 0 K, of −1.40 eV for W and 0.00 eV for N, in equilibrium with solid W₂N₃ from the Materials Project. By these energies the crystal can't form from N₂ at 1000 K and 1 bar (−1.03 eV for N), so, of the growths that its competing phases allow, the one that needs the least of that gas is taken, whether or not it is the best. These energies put the crystal 163 meV per atom above its competing phases of other formulas, so it is taken as level with them, which narrows the chemical potentials' range or fixes them.", "At a charge of −1 at least one starting structure didn't settle, or rearranged the whole cell, and is left out. Where W has a partly filled d or f shell, its levels are less sure, since r²SCAN misplaces such a shell. The spin isn't settled, since with three unpaired electrons the charge of +2 lies only about 0.01 eV higher than with one.", "These further numbers aren't settled. States at a charge of +1 and −1 aren't counted, since the whole cell rearranged. If they are counted, then by r²SCAN's own states, at +2, +1, 0 and −1, (+1/0) lies 0.10 eV inside the conduction band, (+2/+1) lies 0.67 eV inside the conduction band, the uncounted state at a charge of +1 misses being stable by 0.67 eV and the uncounted state at a charge of −1 misses being stable by 2.08 eV. A carrier in a wide orbital is counted from its band edge there, and moves with it from r²SCAN to HSE06. The energy of so spread an electron depends on the cell. At its one k-point, the perfect crystal's lowest empty level lies 0.68 eV above the conduction-band bottom.", "Each charge's spin was chosen at a k-point that splits degenerate levels, and in PBEsol unless another came close there, so a higher one may be the true one. At a charge of +2 it has moved so far that it is really an interstitial beside a vacancy. Only the nearest neighbours are listed, so longer bonds may be left out.", "The remaining notes are on the crystal's structure and ground state.", "The crystal's relaxation moved far from the starting structure.", "The crystal's relaxation began in space group I-42d with 6 atoms in the primitive cell, and ended within 0.03 Å of the higher symmetry of space group Fd-3m.", "Another structure of this formula, one from the Materials Project in space group P6_3/mmc, lies 59 meV per atom below the crystal.", "At its size, the gap in r²SCAN is typically 20 to 40% too narrow, by our tests, and can be under half the real one."], "on_the_method": {"known_error": "This sort of defect wasn't checked systematically, but donors' levels deeper than 0.1 eV were 0.4 eV from measured ones on average, and anion vacancies' 0.6 eV; formation energies were 0.5 eV off for Schottky and Frenkel pairs, nearly all in halides, and a like calculation of neutral oxygen vacancies was 0.8 eV off."}}, "run_times": {"this_property": ["Our DFT code, r²SCAN single point (6 atoms, 6×6×6 k-mesh): 8 s on 4 vCPUs (AMD EPYC).", "Our DFT code, HSE06 single point with band energies (6 atoms, 5×5×5 k-mesh, bands at 1 k-point): 33 s on 16 vCPUs (AMD EPYC).", "Our DFT code, HSE06 single point (6 atoms, 5×5×5 k-mesh): 28 s on 16 vCPUs (AMD EPYC).", "Our DFT code, r²SCAN single point with band energies (6 atoms, 5×5×5 k-mesh, bands at 4 k-points): 5 s on 4 vCPUs (AMD EPYC).", "Our DFT code, r²SCAN DFPT Γ-point phonons, permittivity and Born charges with their ground state (6 atoms, 5×5×5 k-mesh, 8×8×8 k-mesh for the density and further k-points of its own for the field's response): 36 s on 16 vCPUs (AMD EPYC).", "pydefect, finite-size charge corrections, 19 runs: 1 to 3 s each on 4 vCPUs, summing to 45 s.", "Its runs, timed or not, include those on the perfect crystal, and any on an element, but not those behind its hull of competing phases."]}}